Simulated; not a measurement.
{"formula": "H2SO4", "space_group": "C2/c", "property": "effective masses", "method": {"name": "r²SCAN+rVV10 without spin–orbit coupling or phonons, as the bare bands' conductivity masses, averaged over each edge's carriers at 300 K", "program": "The DFT code and BoltzTraP2 26.3.1"}, "notes": ["A carrier's mass is the harmonic mean over directions.", "The distance to the next band is the least at one k-point, among the states within 0.1 eV of the edge.", "Coordinates of k are in the reciprocal axes of the conventional cell.", "The remaining notes are on the crystal's structure and ground state.", "In a crystal of molecules, the gap in r²SCAN+rVV10 was typically 35 to 45% narrower than by G₀W₀ in our tests."], "caution": "Some of these results are doubtful; see the notes after them.", "structure": {"cell": {"a": 8.151, "b": 4.539, "c": 8.456, "beta": 111.91}, "sites": [["H", "8f", 0.1262, 0.1499, 0.132], ["S", "4e", 0, 0.4355, 0.25], ["O", "8f", 0.0049, 0.2284, 0.1066], ["O", "8f", 0.1611, 0.401, 0.8209]], "relaxed_in": "r²SCAN+rVV10", "starting_structure": "a measured one from the Crystallography Open Database"}, "values": {"electron_mass_mₑ": 0.55, "electron_masses_by_direction_mₑ": {"at 7° from a": 0.49, "at 7° from the normal to the ab plane": 0.58, "along b": 0.59}, "electron_density_of_states_mass_mₑ": 0.54, "effective_density_of_conduction_states_at_300_K_per_cm3": 1e+19, "conduction_bottom_at": "Γ", "distance_to_the_next_conduction_band_eV": 1.79, "hole_mass_mₑ": 4.6, "hole_masses_by_direction_mₑ": {"at 6° from the normal to the bc plane": 2.2, "along b": 7.2, "at 6° from c": 16}, "hole_density_of_states_mass_mₑ": 6.9, "effective_density_of_valence_states_at_300_K_per_cm3": 4.6e+20, "valence_top_at": "zone-boundary point k = (1, 0, 0)", "distance_to_the_next_valence_band_eV": 0.0}, "ground_state": {"method": "r²SCAN+rVV10", "program": "dft", "energy_above_hull_meV_per_atom": 0, "magnetic_order": "none"}, "notes_on_the_results": {"notes": ["The remaining notes are on the crystal's structure and ground state.", "Its volume ends 5% smaller than in the measured structure from which it began. The calculation leaves out thermal and zero-point expansion."], "on_the_method": {"known_error": "We have no test on crystals of molecules or on bands as narrow as its holes', whose masses depend strongly on the functional, and whose real carriers often hop as small polarons."}}, "run_times": {"this_property": ["r²SCAN+rVV10 single point with band energies, 5 runs (14 atoms, 64 k-points): from 6 s (bands at 115 k-points) to 12 s (bands at 320 k-points) on 16 vCPUs (AMD EPYC), summing to 42 s.", "BoltzTraP2, band interpolation and Boltzmann transport (14 atoms, 5 bands, 636 irreducible k-points): 13 s on 4 vCPUs (AMD EPYC).", "Together these used 12 vCPU-minutes."]}}